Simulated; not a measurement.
{"formula": "CuScHfS4", "space_group": "Imma", "property": "point defect", "of": {"defect": "interstitial H"}, "method": {"name": "r²SCAN supercell at one k-point, searched from several starting structures in PBEsol, corrected for its size, and set against HSE06's band edges", "program": "VASP 6.6.1, with our DFT code for the band edges and the permittivity, and pydefect 0.10.1 for the correction", "known_error": "Hydrogen's levels were 0.07 eV from measured ones on average in eight semiconductors; formation energies were 0.5 eV off for Schottky and Frenkel pairs, nearly all in halides, and a like calculation of neutral oxygen vacancies was 0.8 eV off."}, "notes": ["Charges from +1 to −1 were calculated, in a supercell of 56 atoms whose images lie 10.4 Å apart. There, at one mean-value k-point, away from Γ, VASP relaxed 13 defect structures with PBEsol, and then, with r²SCAN, the best at each charge that the defect held. A relaxation stops, often at its first step in the second functional, once it is predicted to gain under 4 meV more in the first or 8 meV in the second, and that gain is counted. One that runs out of steps may have up to 50 meV left. The size correction (after Kumagai and Oba) uses a static permittivity of 18 to 27 by axis, from our DFT code's perturbation theory with r²SCAN. That functional gives this crystal a direct gap of only 0.18 eV, so the permittivity is a rough one, from a coarse k-mesh that avoids the points of high symmetry.", "H₂ is taken as no richer than at 1000 K and 1 bar, and all else is at 0 K. Steam and hydrogen's other gaseous compounds are counted only as solids at 0 K, so in a crystal that hydrogen reduces easily the true formation energy is higher.", "Only its likeliest places were calculated, so a lower one may have been missed. Only the nearest neighbours are listed, so longer bonds may be left out.", "The remaining notes are on the crystal's structure and ground state.", "r²SCAN puts Cu's and Ag's filled d levels too high, so such a compound's gap is typically 0.6 to 1.1 eV too narrow, and can close."], "values": {"host_band_gap_eV": 0.9, "stable_charges": [1, 0], "transition_levels": [{"charges": "+1/0", "above_valence_band_eV": 0.89, "below_conduction_band_eV": 0.01, "kind": "shallow donor"}], "formation_energy_with_fermi_level_at_valence_band_top_eV": {"+1": 0.82, "0": 1.72, "-1": 2.82}, "formation_energy_with_fermi_level_in_mid_gap_eV": 1.27, "growth_for_these_energies": {"favours_the_defect": "most", "chemical_potentials_from_elements_at_0_K_eV": {"H": -0.71}, "in_equilibrium_with": ["H₂ gas at 1000 K and 1 bar"]}}, "structure": {"cell": {"a": 7.343, "b": 7.343, "c": 10.401}, "sites": [["Cu", "4e", 0, 0.25, 0.6202], ["Sc", "4a", 0, 0, 0], ["Hf", "4c", 0.25, 0.25, 0.25], ["S", "8h", 0, 0.0076, 0.2493], ["S", "8i", 0.2442, 0.25, 0.0066]], "relaxed_in": "r²SCAN", "starting_structure": "a calculated one from the Alexandria database"}, "ground_state": {"method": "r²SCAN", "program": "our DFT code", "energy_above_hull_meV_per_atom": 0, "magnetic_order": "none"}, "notes_on_the_results": {"notes": ["Aligned by the mean electrostatic potential, HSE06's valence-band top lies 0.51 eV below r²SCAN's, and its conduction-band bottom 0.19 eV above r²SCAN's, whose gap is 0.20 eV with the supercell's settings. These values leave out spin–orbit coupling, which hardly changes the ground state's gap. Unless it is said below, a deep level stays put while those edges move, so its depth changes by that edge's shift.", "The level (+1/0) is shallow: no deeper state of its electron was found by a search that began in PBEsol, and a hydrogen-like model with a calculated band mass of 0.22 free-electron masses binds it by under 0.01 eV. No negative state was found to be stable in the gap (though the crossing (+1/−1) lies only 0.10 eV inside the conduction band).", "At a charge of +1, it has 1 S at 1.37 Å.", "At a charge of −1 it or the atoms near it can rearrange, but the best such structure that was found misses being stable by 0.20 eV where it comes nearest: it has 2 Hf at 1.96 Å, 2 Sc at 2.22 to 2.29 Å and 4 S at 2.30 to 2.40 Å."]}, "run_times": {"this_property": ["Our DFT code, r²SCAN single point (14 atoms, 3×3×3 k-mesh): 8 s on 4 vCPUs (Intel Xeon).", "Our DFT code, HSE06 single point, 2 runs (14 atoms, 4×4×4 k-mesh): 56 to 70 s each on 16 vCPUs (Intel Xeon).", "Our DFT code, HSE06 single point with band energies (14 atoms, 4×4×4 k-mesh, bands at 4 k-points): 2.4 min on 16 vCPUs (Intel Xeon).", "Our DFT code, r²SCAN single point with band energies (14 atoms, 4×4×4 k-mesh, bands at 4 k-points): 14 s on 4 vCPUs (Intel Xeon).", "Our DFT code, r²SCAN DFPT permittivity and Born charges with their ground state (14 atoms, 3×3×3 k-mesh): 2.5 min on 16 vCPUs (Intel Xeon).", "Our DFT code, r²SCAN DFPT Γ-point phonons with their ground state (14 atoms, 3×3×3 k-mesh): 11 min on 16 vCPUs (Intel Xeon).", "pydefect, finite-size charge corrections, 13 runs: 1 to 2 s each on 4 vCPUs (AMD EPYC), summing to 20 s.", "Its runs, timed or not, include those on the perfect crystal, and any on an element, but not those behind its hull of competing phases."]}}